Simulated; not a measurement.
{"subject": "Diffusion of one Si adatom on graphene", "series": ["Adatoms on graphene, in which the adatom changes", "Si adatoms on free-standing monolayers, in which the monolayer changes"], "substrate": "The cell has C₅₀ and one adatom, in 12.27 × 12.27 Å at 60°, and is 15.5 Å high. The sheet is free-standing, with no atom held, and its unstrained r²SCAN+rVV10 lattice constant is 2.455 Å. The clean slab was relaxed in each semilocal method, also from one random shake, which found nothing lower by over 0.02 eV.", "method": {"r²SCAN+rVV10": "Plane-wave PAW in the DFT code, with a cutoff of 450 eV (the middle of a smooth one), 4 × 4 k-points centred on Γ, Gaussian smearing of 0.05 eV extrapolated to zero, and a dipole correction. Spin is collinear, with a free moment. Each site and saddle is converged to 0.03 eV/Å on DFT's own forces, and each saddle's DFT curvature along its path is negative or nearly zero, unless a doubt says otherwise. Forces had an SCF tolerance of 1e-6 eV an atom, which is looser than the default. Each energy had the default, and the program's search for lower electronic states.", "rev-vdW-DF2": "Converged in the same way at its own lattice constant (+0.4%), with a cutoff of 420 eV. Its points began at r²SCAN+rVV10's, and it had no search of its own for other sites or paths.", "PBEsol": "Converged in the same way at its own lattice constant (+0.2%), with a cutoff of 420 eV. Its points began at r²SCAN+rVV10's, and it had no search of its own for other sites or paths.", "search": "The learned potential PET-MAD-S v1.6.0, corrected to this case's 20 r²SCAN+rVV10 points, proposed the structures. From 4 unlike places it found 1 site and traced 1 path between sites. Exchange with the surface's atoms isn't covered. Every energy here is DFT's, but which sites a saddle joins, and the stability of each point in other directions, rest on that corrected potential.", "left_out": "The energies have no zero-point or thermal part, and no spin–orbit coupling. The cell is neutral, and the surface has no defects but those named."}, "known_errors": ["Against 87 measured barriers on flat faces, mostly of metals, r²SCAN+rVV10's median error is 26% (0.08 eV), more often too high than too low, which misses our mark of 20%. Between cases that share an adatom or a substrate and differ by over 0.1 eV, it has the right order in 169 of 186 pairs, with a mean error of 47% of the mean difference. The measurements have errors too, and those of different laboratories sometimes differ severalfold. Only 9 of them aren't on metals (Ge(001), Si(001), TiO2(110), graphene), and there the median error is 31% (0.09 eV), or 26% in PBEsol.", "Against 26 measured adsorption energies of metal atoms, nearly all on metals, r²SCAN+rVV10's median error is 26% (0.53 eV; always guessing the measured median gives 15%), and it binds too strongly in 21. That misses our mark of 10%.", "A harder search from other starts, begun on another potential, was made for 10 random cases of this sort. It changed 1 of 8 barriers by over 0.03 eV (+0.03 eV), and 1 more had a value in only one of the searches. Rearranged structures are only met by chance, and it met one over 0.1 eV below the usual search's lowest in none of those cases. In one its lowest site was 0.4 eV (15%) higher.", "In 5 random cases on sheets, a wider cell changed barriers by a mean of 0.01 eV (2% of their mean size) and at most 0.02 eV, and adsorption energies by a mean of 0.03 eV (1% of their mean size) and at most 0.08 eV. In 1 case the larger cell gave no barrier."], "meanings": "An adsorption energy is from the clean slab and the free atom, and is negative where the atom binds. A barrier for hopping is the highest saddle on the lowest route that was found from the adatom's lowest site to a copy of it, less that site's energy. A structure counts as rearranged, and not as a site, if an atom of the slab has left its place, or if the adatom lies over 2 Å below where it would touch the slab from above (by covalent radii).", "energies_eV": {"barrier for hopping, in the easiest direction": {"r²SCAN+rVV10": 0.029, "rev-vdW-DF2": 0.065, "PBEsol": 0.067}, "adsorption energy": {"r²SCAN+rVV10": -0.541, "rev-vdW-DF2": -0.674, "PBEsol": -0.829}}, "agreement_between_methods": ["The barrier for hopping spans 0.038 eV among these 3 methods, or 71% of their mean size.", "The adsorption energy spans 0.288 eV among these 3 methods, or 42% of their mean size.", "They agree on the sign of each energy that more than one of them gives."], "rates_per_second": {"about": "At 25, 100, 250 and 400 °C, for crossing one copy of that saddle from the site that its barrier counts from, by transition-state theory with no tunnelling or recrossing. Every method takes r²SCAN+rVV10's prefactors, which treat the adatom alone, on a held slab, as a quantum harmonic oscillator. The prefactors haven't been checked against measurements, and an error of 0.1 eV in a barrier changes a rate 49-fold at 25 °C and 5.6-fold at 400 °C.", "hopping, in the easiest direction": {"prefactor": "6.1e12, 6.0e12, 6.0e12, 6.0e12 (from vibrations of 2.7, 3.4 and 4.9 THz at the site, and 1.9 and 3.9 THz across the saddle)", "note": "The barrier is under 3 kT from 25 °C in r²SCAN+rVV10, rev-vdW-DF2 and PBEsol. The motion is then no longer by separate hops, and the rate is only a scale.", "r²SCAN+rVV10": "2.0e12, 2.5e12, 3.1e12, 3.6e12", "rev-vdW-DF2": "4.9e11, 8.0e11, 1.4e12, 1.9e12", "PBEsol": "4.5e11, 7.5e11, 1.4e12, 1.9e12", "fastest_over_slowest": "4.4, 3.3, 2.3, 1.9"}}, "routes_in_r²SCAN+rVV10": {"barrier for hopping, in the easiest direction": "Routes of this height span the whole plane. On the corrected potential one of them has 2 moves, of 1.2 and 1.2 Å, and advances by (-2.4, 0.0) Å."}, "sites_and_saddles_in_r²SCAN+rVV10": {"lowest site": {"place": "a bond's middle", "nearest_neighbours_A": "2 C at 2.24", "height_over_the_clean_slab's_outermost_atom_A": 2.3, "most_displaced_atom_of_the_slab": "C, by 0.18 Å", "adatom's_Bader_charge_e": 0.38, "adatom's_Hirshfeld_moment_muB": 1.14, "cell's_moment_muB": 1.8, "change_in_the_work_function_eV": -0.15, "atoms_around_the_adatom_A": "Si 0.00 0.00 0.00; C -0.62 0.36 -2.12; C 0.63 -0.36 -2.12; C -1.85 -0.37 -2.23; C -0.61 1.79 -2.23; C 0.62 -1.79 -2.22; C 1.86 0.36 -2.23; C -1.84 -1.78 -2.28; C 0.62 2.49 -2.28; C -0.61 -2.49 -2.28; C 1.85 1.77 -2.28; C -3.07 0.35 -2.28; C -1.83 2.48 -2.28; C 1.85 -2.49 -2.28; C 3.08 -0.35 -2.28"}, "saddle of the hop": {"energy_over_the_lowest_site_eV": 0.029, "place": "the site above C", "nearest_neighbours_A": "1 C at 2.32, 1 C at 2.69, 1 C at 2.78", "height_over_the_clean_slab's_outermost_atom_A": 2.42, "most_displaced_atom_of_the_slab": "C, by 0.10 Å", "adatom's_Bader_charge_e": 0.17, "adatom's_Hirshfeld_moment_muB": 1.41, "cell's_moment_muB": 2.0, "change_in_the_work_function_eV": -0.02, "adatom's_rough_share_of_the_motion_along_the_path": 0.84, "atoms_around_the_adatom_A": "Si 0.00 0.00 0.00; C -0.08 0.05 -2.32; C 1.16 -0.67 -2.33; C -1.31 -0.67 -2.36; C -0.07 1.48 -2.36; C 1.15 -2.09 -2.39; C 2.39 0.05 -2.39; C -1.31 -2.09 -2.40; C 1.16 2.18 -2.40; C -2.54 0.05 -2.40; C -1.31 2.18 -2.40; C -0.07 -2.79 -2.41; C 2.38 1.46 -2.41; C -2.53 1.46 -2.41"}}, "clean_surface": {"work_function_eV": {"r²SCAN+rVV10": 4.27, "rev-vdW-DF2": 4.4, "PBEsol": 4.31}}, "free_atom": {"moment_muB": {"r²SCAN+rVV10": 2.0, "rev-vdW-DF2": 2.0, "PBEsol": 2.0}}, "run_times": ["r²SCAN+rVV10 scan of a sheet's lattice constant in the DFT code (2 atoms): 6 s on 8 vCPUs (AMD EPYC).", "r²SCAN+rVV10 relaxation of a clean slab (50 atoms): 67 s on 16 vCPUs (AMD EPYC).", "search for sites and paths on the learned potential PET-MAD-S v1.6.0 (51 atoms): 58 s on 8 vCPUs (AMD EPYC).", "r²SCAN+rVV10 single points that steer the search in the DFT code, 3 runs (51 atoms): 78 to 177 s each on 16 vCPUs (AMD EPYC, AMD EPYC 9755, Intel Xeon).", "search for sites and paths on the learned potential PET-MAD-S v1.6.0, corrected to the DFT points so far, 3 runs (51 atoms): 55 to 160 s each on 8 vCPUs (AMD EPYC, Intel Xeon).", "r²SCAN+rVV10 points that settle a minimum, and its search for lower states, in the DFT code (51 atoms): 470 s on 16 vCPUs (Intel Xeon).", "r²SCAN+rVV10 points that settle a saddle, and its search for lower states, in the DFT code (51 atoms): 389 s on 16 vCPUs (AMD EPYC).", "r²SCAN+rVV10 single point of a clean slab, with the search for lower states, in the DFT code (50 atoms): 53 s on 16 vCPUs (AMD EPYC).", "r²SCAN+rVV10 states of a free atom in the DFT code (1 atoms): 172 s on 8 vCPUs (AMD EPYC).", "r²SCAN+rVV10 single points for the adatom's vibrations in the DFT code, 2 runs (51 atoms): 149 to 242 s each on 16 vCPUs (AMD EPYC, Intel Xeon).", "rev-vdW-DF2 scan of a sheet's lattice constant in the DFT code (2 atoms): 8 s on 8 vCPUs (AMD EPYC).", "rev-vdW-DF2 relaxation of a clean slab, 2 runs (50 atoms): 6 to 47 s each on 16 vCPUs (AMD EPYC).", "rev-vdW-DF2 single point of a clean slab, with the search for lower states, in the DFT code (50 atoms): 43 s on 16 vCPUs (AMD EPYC).", "rev-vdW-DF2 states of a free atom in the DFT code (1 atoms): 184 s on 8 vCPUs (AMD EPYC).", "rev-vdW-DF2 points that settle a minimum, and its search for lower states, in the DFT code (51 atoms): 98 s on 16 vCPUs (AMD EPYC).", "rev-vdW-DF2 points that settle a saddle, and its search for lower states, in the DFT code (51 atoms): 240 s on 16 vCPUs (Intel Xeon).", "PBEsol scan of a sheet's lattice constant in the DFT code (2 atoms): 5 s on 8 vCPUs (AMD EPYC).", "PBEsol relaxation of a clean slab, 2 runs (50 atoms): 5 to 38 s each on 16 vCPUs (AMD EPYC).", "PBEsol single point of a clean slab, with the search for lower states, in the DFT code (50 atoms): 46 s on 16 vCPUs (AMD EPYC).", "PBEsol states of a free atom in the DFT code (1 atoms): 39 s on 8 vCPUs (AMD EPYC).", "PBEsol points that settle a minimum, and its search for lower states, in the DFT code (51 atoms): 151 s on 16 vCPUs (AMD EPYC).", "PBEsol points that settle a saddle, and its search for lower states, in the DFT code (51 atoms): 255 s on 16 vCPUs (Intel Xeon 6975P-C)."]}